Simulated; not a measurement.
{"formula": "CuPtTeO6", "space_group": "C2/c", "property": "band gap", "method": {"name": "HSE06, without phonons or spin–orbit coupling, but for the values that name the coupling", "program": "dft", "known_error": "In our tests on nine magnetic oxides of copper, HSE06's gap was always wider than the measured one, by 1.4 eV on average."}, "notes": ["HSE06's band edges were sought on its k-mesh, at points where the ground state's bands lie at or near their edges, and where its own levels pointed to a narrower gap. So a place that symmetry doesn't fix is usually taken from those bands, and is only rough.", "Excitations within a partly filled d shell can absorb light far below this gap.", "That is with the moments along c, and is only an estimate, since a magnet's band edges may be other states in the two methods.", "Coordinates of k are in the reciprocal axes of the conventional cell.", "The remaining notes are on the crystal's structure and ground state.", "r²SCAN binds monovalent Cu in oxides too weakly against divalent Cu and the metal, by about 0.1 eV for each Cu atom in our test against measurement. So it makes Cu₂O unstable against CuO and Cu, though the real one is stable.", "r²SCAN can choose the wrong magnetic order, or give one to a crystal that really has none."], "caution": "The crystal's structure or ground state is in some doubt; see the notes after the results.", "structure": {"cell": {"a": 5.277, "b": 8.661, "c": 8.958, "beta": 96.06}, "sites": [["Cu", "4a", 0, 0, 0], ["Pt", "4e", 0, 0.3263, 0.25], ["Te", "4e", 0, 0.6626, 0.25], ["O", "8f", 0.1304, 0.4989, 0.1344], ["O", "8f", 0.1551, 0.1797, 0.6322], ["O", "8f", 0.1687, 0.1675, 0.1272]], "relaxed_in": "r²SCAN", "starting_structure": "a calculated one from the Alexandria database"}, "values": {"band_gap_eV": 2.54, "gap_type": "indirect", "valence_top_at": "near k = (0.09, 0.91, 0.39)", "conduction_bottom_at": "zone-boundary point k = (0.5, 0.5, −0.5)", "least_direct_gap_eV": 2.64, "least_direct_gap_at": "zone-boundary point k = (0.5, 0.5, −0.5)", "band_gap_with_spin_orbit_eV": 2.53, "sizes_of_the_largest_moments_within_atomic_spheres_μB": {"Cu": 0.8}}, "ground_state": {"method": "r²SCAN", "program": "dft", "energy_above_hull_meV_per_atom": 22, "band_gap_eV": 0.62, "band_gap_with_spin_orbit_eV": 0.61, "magnetic_order": "antiferromagnetic"}, "notes_on_the_results": {"notes": ["The gap with spin–orbit coupling is HSE06's, less the 0.01 eV that the coupling takes from the gap in r²SCAN on this structure.", "The remaining notes are on the crystal's structure and ground state.", "The crystal's relaxation began in space group P-31c with 18 atoms in the primitive cell, and didn't keep that symmetry.", "Against the structure on which the magnetic orders were first compared, the lowest one's relaxation strains the crystal by up to 7.3% and shifts atoms by up to 0.12 Å."]}, "run_times": {"this_property": ["HSE06 single point with band energies (18 atoms, 45 k-points, bands at 9 k-points, spin-polarised): 83 s on 16 vCPUs (AMD EPYC)."]}}